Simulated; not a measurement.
{"defect": "Si in place of Al", "place": "5.1 Å into the amorphous Al₂O₃ from interface 1, amorphous InGaZnO₄ under amorphous Al₂O₃", "stack": "amorphous Al₂O₃ on amorphous InGaZnO₄", "series": ["Si on the Al site of amorphous Al₂O₃ in a stack of amorphous Al₂O₃ on amorphous InGaZnO₄, by its depth at interface 1, amorphous InGaZnO₄ under amorphous Al₂O₃"], "model": "The clean cell has 270 atoms and is 11.0 × 11.0 Å in the plane. It repeats 14 Å of amorphous InGaZnO₄ and 11 Å of amorphous Al₂O₃, with no vacuum. The periodic stack has 14 Å of amorphous InGaZnO₄ and 11 Å of amorphous Al₂O₃, with two abrupt interfaces and no hydrogen. Both glasses were melted and quenched together, with walls to keep their cations from mixing, on the learned potential NEP89, and then annealed on the learned potential PET-MAD, while a restraint kept the layers from polarising along the normal. This one was chosen from 8 that r²SCAN relaxed, by their energies, gaps, built-in fields and odd coordinations. r²SCAN aged it by keeping whichever of 630 local disturbances lowered it, and relaxed its atoms and its period at a fixed area. The disorder of so small a cell leaves a built-in field of about 0.4 V/nm in the amorphous InGaZnO₄, in r²SCAN. It is one model of many possible local structures.", "method": "Plane-wave PAW DFT in our DFT code, with waves that fade out about a cutoff of 510 eV and end at 561, the one k-point (¼, ¼, ¼) and 0.01 eV of Gaussian smearing. The meta-GGA r²SCAN and the screened hybrid HSE06 each relaxed all the atoms, at a fixed lattice. The learned potential PET-MAD, which knows no charge, relaxed 40 starts near this site and proposed 8 forms. Rough neutral single points, and then the relaxed states' orbitals, suggested which charges could be stable with the Fermi level between about 0.0 and 4.2 eV on HSE06's scale below. No charge past ±4 was tried, nor past ±2 in a cell that differs from the clean one only by an O atom or an added H. r²SCAN relaxed the likeliest forms, and some that were built by rule, with the charge +1 or 0. In each charge that it held, it also relaxed any new form among the lowest two that another learned potential found from those forms and 32 or more distortions. That search had two rounds, whose starts and forms are counted together, repeats included. The second had more and other distortions, and handed up to twice as many forms to r²SCAN. HSE06 relaxed the lowest of them and further starts, with the charge +1 or 0. Each charge's lowest state was then solved again, in every functional, with a free spin and a search for lower electronic states. A charge counts only if it stays at the defect. Its periodic images are removed by this study's own solution of Komsa and Pasquarello's model, with a Gaussian charge and a fitted dipole between layers of calculated permittivity, lined up at the far atoms. As a check, HSE06 relaxed each state again in a cell of twice the area, without that search. A layer's band edges are calculated apart, in the same functional on a k-mesh, and lined up by the potential at its inner atoms. They are the bulk material's, and lack a thin layer's confinement, though a monolayer's are those of the lone sheet. A crystal's have r²SCAN's shift from spin–orbit coupling, which nothing else has, and a glass's lie in the tails of its bands. No energy has vibrations or temperature.", "known_errors": "Against 10 measured levels of dangling bonds at Si and SiC under SiO₂, HSE06 was 0.58 eV off on average (28% of the gap). That failed our check, as it did no better between like cases than predicting no change. On Si its +1/0 levels were on average 0.31 eV too low (28%), and its 0/−1 levels 0.13 eV too high (12%). On SiC those of a C adatom over a second-layer C, which may not be the measured centre, were 2.01 eV too high (62%). Against 46 measured levels of main-group defects in bulk crystals, placed in the middle of such stacks' channels, HSE06 gave a value for 43, and was 0.13 eV off on average (7% of the gap). That missed our marks, but beat predicting no change between like cases. Against 24 measured levels of transition metals placed likewise, HSE06 was 0.18 eV off on average (13% of the gap). That passed our check. Against 9 measured levels in insulators, which are less surely assigned, HSE06 gave a value for 7, and was 0.54 eV off on average (8% of the insulator's calculated gap), mostly too low. That missed our marks, but beat predicting no change between like cases. Against 36 measured valence offsets at insulators, HSE06 was 0.73 eV off on average (36% of their size), mostly too low. That missed our marks, but beat predicting no change between like cases. HSE06's isotropic hyperfine couplings were a median of 22% from 9 measured ones. That missed our marks, but beat predicting no change between like cases. This stack's HSE06 barrier for holes from amorphous InGaZnO₄ into amorphous Al₂O₃, as a mean over its interfaces, is 1.21 eV (127%) under one laboratory's measurement, and has the opposite sign, so which side's band edge is the higher is probably wrong here. A 4×4 k-mesh moved r²SCAN's formation energies of seven defects by up to 0.03 eV (about 1%) in a stack on Si that is 12 Å wide, and a Si vacancy's by 0.18 eV (about 5%) in one of 11 Å. The search for forms had one round unless the method says two, and it can miss a lower one, above all in a glass. After one round, a harder search put some charge over 0.1 eV lower in r²SCAN in 18 of 70 random defects, by 0.55 eV on average (19% of those formation energies) and up to 1.3. After two, a third round did so in 8 of 50 others, by 0.47 eV on average (23% of those formation energies) and up to 1.0. A state with fewer than two unpaired electrons had our DFT code's light search for lower electronic states, and its standard one lowered none of 180 such states. In 139 defects, VASP's r²SCAN levels on the same structures differed by 0.02 eV on average (0.8% of the first layer's HSE06 gap).", "notes": ["None of the other charges that were tried gave HSE06 a deep level in that range. This cell can't show a shallow level.", "The defect may have further levels in its own layer's wider gap, since a charge whose orbital lies in the bands of amorphous InGaZnO₄ can't be kept on it here.", "In HSE06 the valence band of amorphous Al₂O₃ reaches into the gap of amorphous InGaZnO₄, to 0.21 eV, so a level or a Fermi level under that lies in that band."], "conventions": "Edges, levels and orbitals count from each functional's own valence edge of amorphous InGaZnO₄, where that layer comes nearest to the defect. A formation energy has the Fermi level there, and exchanges atoms with Si and fcc Al. A solid element has its r²SCAN structure, a dense k-mesh, and no spin unless it's Cr, Mn, Fe, Co or Ni. A hybrid's energy for a metal is a doubtful zero, as the program often warned there of an unstable state, and its search lowered Co and Ni by 0.1 to 0.3 eV an atom. Atoms keep their numbers in the clean stack. The near atoms' places count from the defect's centre, with z across the layers. Each is at its periodic image nearest that, so a bond may cross the cell's edge. An IAO charge is an atom's charge in our DFT code's intrinsic atomic orbitals.", "the_site_in_the_clean_stack_in_HSE06": {"atoms": [{"atom": "Al189", "bonds_angstrom": ["O 1.775", "O 1.782", "O 1.855", "O 1.868", "O 1.896"], "iao_charge": 1.31}]}, "band_edges_eV": {"HSE06": {"amorphous InGaZnO₄": {"valence": 0.0, "conduction": 2.62}, "amorphous Al₂O₃": {"valence": 0.21, "conduction": 5.65}}, "HISS": {"amorphous InGaZnO₄": {"valence": 0.0, "conduction": 3.55}, "amorphous Al₂O₃": {"valence": 0.14, "conduction": 6.65}}, "TASK": {"amorphous InGaZnO₄": {"valence": 0.0, "conduction": 2.47}, "amorphous Al₂O₃": {"valence": 0.1, "conduction": 6.22}}, "r²SCAN": {"amorphous InGaZnO₄": {"valence": 0.0, "conduction": 1.51}, "amorphous Al₂O₃": {"valence": 0.18, "conduction": 4.55}}}, "lowest held charges as the Fermi level rises through the gap of amorphous InGaZnO₄": {"HSE06": ["+1"], "HISS": ["+1"], "TASK": ["+1"], "r²SCAN": ["+1"]}, "charge_states": [{"charge": "+1", "formation_energy_eV": {"HSE06": -2.55, "HISS": -3.05, "r²SCAN": -1.53}, "in_HSE06": {"net_spin_moment_mu_B": 0, "atoms": [{"atom": "Si271", "bonds_angstrom": {"O207": 1.65, "O239": 1.676, "O213": 1.731, "O196": 1.766, "O66": 1.818}, "iao_charge": 1.75}, {"atom": "O82", "bonds_angstrom": {"Al172": 1.893, "Al153": 1.974, "Al171": 1.996, "Al176": 2.076}, "bond_angles_degrees": [88.0, 90.7, 92.4, 94.1, 96.4, 176.1], "iao_charge": -0.87, "iao_charge_in_the_clean_stack": -0.87}, {"atom": "Al149", "bonds_angstrom": {"O105": 1.731, "O204": 1.755, "O130": 1.761, "O134": 1.791}, "bond_angles_degrees": [90.8, 100.2, 107.4, 116.2, 119.6, 121.4], "iao_charge": 1.31, "iao_charge_in_the_clean_stack": 1.29}], "new_bonds_angstrom": {"O66–Si271": 1.82, "O82–Al176": 2.08, "O196–Si271": 1.77, "O207–Si271": 1.65, "O213–Si271": 1.73, "O239–Si271": 1.68}, "broken_bonds_angstrom": {"O82–Al149": 2.66}, "largest_move_of_a_host_atom_angstrom": {"within 5 Å": 0.32, "beyond": 0.17}, "included_correction_for_periodic_images_eV": 0.08, "near_atoms_angstrom": {"Si271": [0.0, 0.0, 0.0], "O207": [0.4, 0.04, 1.6], "O239": [0.35, -1.57, -0.47], "O213": [-0.45, 1.58, -0.53], "O196": [-1.68, -0.53, 0.06], "O66": [1.61, 0.48, -0.7], "Al156": [-1.27, -2.38, -0.08], "Al186": [1.28, 2.17, -1.15], "Al162": [0.38, -1.66, 2.53], "Al167": [-1.21, 2.91, 0.41], "Al163": [3.07, -0.5, -0.94], "Al142": [1.99, 0.8, 2.47], "O212": [-0.92, -2.68, 1.64], "Al176": [1.42, -3.07, -0.83], "Al174": [-3.46, -0.59, -0.16], "O201": [-0.26, 2.99, 1.83], "O210": [-1.76, -2.24, -2.09], "O82": [1.02, -3.12, -2.86], "Al171": [-0.84, -3.81, -2.63], "Al153": [2.8, -2.33, -3.16], "O134": [-1.2, -3.51, -4.45], "O105": [0.95, -1.82, -5.65], "Al172": [1.7, -4.86, -3.17], "Al149": [0.3, -3.41, -5.41], "O204": [1.33, -4.75, -4.93], "O130": [0.24, -3.67, -7.15]}}, "change of HSE06's formation energy in a cell of twice the area, eV": 0.02}], "to_add_to_HSE06's_formation_energies_eV": {"with Al from amorphous Al₂O₃ that is in equilibrium with the element O": -7.49}, "charges_tried_and_not_held": {"HSE06": {"0": "an electron lay in the stack's own empty states, wholly or in part"}, "r²SCAN": {"0": "an electron lay in the stack's own empty states, wholly or in part"}}, "agreement_of_the_functionals": {"formation_energies_of_one_sign": "1 of 1"}, "run_times": ["r²SCAN relaxation in our DFT code (270 atoms): 71 s on 16 vCPUs (AMD EPYC).", "search of the defect's forms with the learned potential PET-MAD, 2 runs (270 atoms): 219 to 332 s each on 16 vCPUs (AMD EPYC).", "r²SCAN single point with a search for lower states in our DFT code (270 atoms): 135 s on 16 vCPUs (AMD EPYC).", "r²SCAN rough single points on the proposed forms in our DFT code (270 atoms): 161 s on 16 vCPUs (AMD EPYC 9755).", "r²SCAN relaxation in our DFT code, 7 runs (270 atoms): 13 to 25 s each on one H100.", "relaxations with a learned potential, and not DFT, 2 runs (270 atoms): 8 to 15 s each on one shared H100.", "r²SCAN single point with a search for lower states in our DFT code (270 atoms): 20 s on one H100.", "HSE06 relaxation in our DFT code (270 atoms): 19 s on one H200.", "HSE06 single point with a search for lower states in our DFT code (270 atoms): 35 s on one H200.", "HSE06 relaxation in our DFT code, 3 runs (270 to 540 atoms): 18 to 45 s each on one H100.", "HSE06 single point with a search for lower states in our DFT code (270 atoms): 49 s on one H100.", "HISS single point with a search for lower states in our DFT code, 2 runs (270 atoms): 58 to 63 s each on one H100.", "TASK single point with a search for lower states in our DFT code (270 atoms): 14 s on one H100.", "TASK single point with a search for lower states in our DFT code (270 atoms): 129 s on 16 vCPUs (AMD EPYC).", "HSE06 relaxation in our DFT code (540 atoms): 555 s on 60 vCPUs (Intel Xeon)."]}